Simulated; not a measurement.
{"formula": "Ca2BiPtO6", "space_group": "P2_1/c", "property": "surface energy and work function", "of": {"face": "(0 0 1)", "terminations": ["O, with 2 Ca at 0.13 Å beneath it as cut", "2 O, with BiPt at 0.52 Å beneath it as cut"]}, "method": {"name": "r²SCAN on a slab", "program": "dft", "known_error": "In our r²SCAN tests on four faces of Fe and Ni, work functions were 0.25 to 1.0 eV too low, and Fe's mean surface energy matched measurement; other magnets' are untested."}, "notes": ["The slab was started in the crystal's magnetic order, and no other was tried at the face.", "The surface stress is rough: in our test on one face of a metal, it went from 0.8 to 1.9 N/m with the mesh and the thickness.", "The cut breaks 18.4 Ca–O (2.34 to 2.94 Å), 3.1 Bi–O (2.25 Å) and 3.1 Pt–O (2.03 Å) bonds per nm², for the two new faces together.", "The slab's two sides differ, so its energy and stress are their means, and any pair of numbers is in the order of the terminations.", "The slab is bare and stoichiometric. A learned potential (PET-OMat) chose its cut and starting positions, from which r²SCAN relaxed it, with its middle held. A reconstruction may have been missed, and no other thickness was tried.", "The values leave out spin–orbit coupling.", "The remaining notes are on the crystal's structure and ground state.", "Without a U, r²SCAN can turn an insulating oxide or halide with moments into a metal.", "r²SCAN can give a metal moments that are too large, or that the real one lacks, and can choose the wrong order."], "structure": {"cell": {"a": 5.582, "b": 5.834, "c": 9.668, "beta": 124.1}, "sites": [["Ca", "4e", 0.2736, 0.0641, 0.7519], ["Bi", "2a", 0, 0, 0], ["Pt", "2d", 0.5, 0, 0.5], ["O", "4e", 0.1436, 0.0527, 0.2665], ["O", "4e", 0.2713, 0.6882, 0.0634], ["O", "4e", 0.3876, 0.2106, 0.0657]], "relaxed_in": "r²SCAN", "starting_structure": "a calculated one from the Alexandria database", "slab": {"atoms": 40, "thickness_A": 16.0, "surface_cell": {"a": 5.58, "b": 5.83, "gamma": 90.0}}}, "values": {"mean_surface_energy_J_per_m2": 1.04, "work_function_eV": [3.45, 5.24], "mean_tensile_surface_stress_averaged_over_directions_N_per_m": 0.6, "outer_atoms_move_out_from_slab_middle_A": [{"O": -0.09}, {"O": -0.29}]}, "ground_state": {"method": "r²SCAN", "program": "dft", "energy_above_hull_meV_per_atom": 61, "magnetic_order": "ferromagnetic", "kind_of_order_is_decided_in_this_method": false}, "notes_on_the_results": {"notes": ["The remaining notes are on the crystal's structure and ground state.", "Spin–orbit coupling takes the ground state's density of states at the Fermi level from 0.08 to 0.14 per eV per atom."]}, "run_times": {"this_property": ["The learned potential PET-OMat, first guess at the structure, which DFT may not use (20 atoms): 8 s on 4 vCPUs (AMD EPYC).", "The learned potential PET-OMat, screening and relaxations of candidate slabs, 4 runs (at most 96 atoms): from 1.9 min (1 face) to 8.5 min (14 faces) on 16 vCPUs (AMD EPYC), summing to 16 min.", "r²SCAN relaxation in a fixed cell, 5 runs (spin-polarised, cell with vacuum): from 2.8 min (40 atoms, 35 k-points, 9 steps) to 8.2 min (40 atoms, 49 k-points, 7 steps) on 16 vCPUs, summing to 23 min.", "r²SCAN single point, 8 runs: from 29 s (20 atoms, 840 k-points) to 4.8 min (80 atoms, 35 k-points, spin-polarised, cell with vacuum) on 16 vCPUs, summing to 18 min.", "r²SCAN single point with band energies (80 atoms, 35 k-points, bands at 17 k-points, spin-polarised, cell with vacuum): 8.5 min on 16 vCPUs (Intel Xeon).", "Together these used 17 vCPU-hours.", "These runs were for 4 cuts of its faces together."]}}